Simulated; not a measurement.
{"formula": "Hf2MoCo", "space_group": "P4/mmm", "property": "magnetic moments under pressure", "method": {"name": "r²SCAN, from cells of slightly less and more volume with the shape and atoms relaxed, at 0 K", "program": "dft", "known_error": "In our tests of r²SCAN on three strongly magnetic metals, the net moment's fall with pressure was within 12% of the measured one in two of them, but three times too small in YFe₂, and in 29 crystals whose d ln m/d ln V was 1 or more, another meta-GGA found no magnetic order in half, and typically differed by a factor of two in the rest."}, "notes": ["The values leave out spin–orbit coupling.", "The remaining notes are on the crystal's structure and ground state.", "r²SCAN puts the magnetic metals Cr, Fe and Co too low in energy beside many of their compounds, so one that has been made can seem unstable, most of all where that element is among its competing phases.", "r²SCAN can give a metal moments that are too large, or that the real one lacks, and can choose the wrong order."], "values": {"log_moment_slope_with_log_volume": 2.24, "hydrostatic_bulk_modulus_GPa": 155}, "structure": {"cell": {"a": 3.245, "c": 6.473}, "sites": [["Hf", "2g", 0, 0, 0.2558], ["Mo", "1c", 0.5, 0.5, 0], ["Co", "1d", 0.5, 0.5, 0.5]], "relaxed_in": "r²SCAN", "starting_structure": "a calculated one from the Alexandria database"}, "ground_state": {"method": "r²SCAN", "program": "dft", "energy_above_hull_meV_per_atom": 89, "magnetic_order": "antiferromagnetic"}, "notes_on_the_results": {"notes": ["With 2% less and more volume (steps of 0.02 in ln V), and the shape and atoms relaxed, in the same magnetic order, the pressure changes by +3.22 and −2.97 GPa, which is a bulk modulus of 155 GPa. Each 1% of volume changes a by 0.33% and c by 0.34%.", "The integral of the spin density's size, which is 0.50 μB per atom, changes by −4.48% when squeezed and by +4.47% when stretched, so d ln m/d ln V is 2.24."]}, "run_times": {"this_property": ["r²SCAN relaxation in a fixed cell, 5 runs (8 atoms, 676 k-points, spin-polarised): from 40 s to 65 s (both of those: 2 steps) on 16 vCPUs (Intel Xeon), summing to 4.3 min."]}}